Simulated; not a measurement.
{"formula": "WCo2Ir", "space_group": "Cmcm", "property": "relaxed structure and formation energy", "method": {"name": "r²SCAN", "program": "dft", "known_error": "On magnetic metals in our tests, it missed measured formation enthalpies by 0.08 eV per atom and volumes by 2% on average. Its competing phases and elements may have used any of our builds. Put on one zero, their energies agreed within 0.13 meV per atom in nine of ten, but about one magnetic run in fifty ended in another state."}, "notes": ["A learned potential took the relaxation's first steps, and DFT finished it. No distortion of lower symmetry was looked for, except any that an order of spins or orbitals brings, so the crystal may be unstable against one.", "The values with spin–orbit coupling rest on a further run, with no atom moved and the spins started along c. All the others leave it out.", "The hull is built from a list of measured and predicted phases of these elements, in the same method. Most of those were relaxed by a learned potential and then loosely by DFT, which in a few left the potential's cell as it was.", "In our tests the cohesive energies of 22 transition metals missed by 0.4 eV per atom on average, and a compound carries its elements' errors in proportion.", "The states at the Fermi level are averaged over about 0.1 eV.", "The formation energy is relative to bcc W, ferromagnetic fcc Co (lower in r²SCAN than its usual form) and fcc Ir.", "Our list of phases has no other structure of this formula, so none was compared.", "r²SCAN puts the magnetic metals Cr, Fe and Co too low in energy beside many of their compounds, so one that has been made can seem unstable, most of all where that element is among its competing phases. In our tests, the formation energies of CoSb, Co₂P, Zr₂Co, HfCo₂, FeGe, FeSi and Cr₃Si lay about 0.1 to 0.2 eV per atom above measured ones, but those of Pt's alloys with Cr or Fe (CrPt₃, FePt, FePt₃ and Fe₃Pt) lay about as far below.", "r²SCAN can give a metal moments that are too large, or that the real one lacks, and can choose the wrong order."], "values": {"formation_energy_eV_per_atom": -0.1, "energy_above_hull_meV_per_atom": 51, "cohesive_energy_eV_per_atom": 6.24, "band_gap_eV": 0.0, "states_at_fermi_level_per_eV_per_atom": 0.48, "unenhanced_sommerfeld_coefficient_mJ_per_K2_per_mol_of_atoms": 1.14, "density_g_per_cm3": 16.25, "volume_Å3_per_atom": 12.62, "magnetic_order": "antiferromagnetic", "kind_of_order_is_decided_in_this_method": true, "net_moment_μB_per_formula_unit": 0.0, "formation_energy_with_spin_orbit_eV_per_atom": -0.098, "band_gap_with_spin_orbit_eV": 0.0, "states_at_fermi_level_with_spin_orbit_per_eV_per_atom": 0.48, "dimensions_of_bonding": 3, "is_polar": false, "nearest_neighbours_Å": {"W–Co": 2.53, "Co–Ir": 2.55}, "neighbours": {"W": "8 Co (2 at 2.53, 4 at 2.59 and 2 at 2.68 Å) and 4 Ir (2 at 2.63 and 2 at 2.67 Å) [anticuboctahedron]", "Co": "4 W (1 at 2.53, 2 at 2.59 and 1 at 2.68 Å), 4 Co (2 at 2.54, 1 at 2.61 and 1 at 2.73 Å) and 4 Ir (1 at 2.55, 2 at 2.62 and 1 at 2.67 Å) [anticuboctahedron]", "Ir": "8 Co (2 at 2.55, 4 at 2.62 and 2 at 2.67 Å) and 4 W (2 at 2.63 and 2 at 2.67 Å) [anticuboctahedron]"}, "shortest_distances_of_other_pairs_Å": {"Ir–Ir": 3.59, "W–W": 3.61}, "lowest_mixture_of_other_formulas": [{"formula": "WIr", "space_group": "Pmma", "share_of_atoms": 0.5, "formation_energy_eV_per_atom": -0.301, "structure_is_from": "the Materials Project"}, {"formula": "Co", "share_of_atoms": 0.5}], "energy_above_that_mixture_meV_per_atom": 51}, "structure": {"cell": {"a": 5.338, "b": 8.964, "c": 4.22}, "sites": [["W", "4c", 0, 0.1634, 0.25], ["Co", "8g", 0.2447, 0.921, 0.25], ["Ir", "4c", 0, 0.6617, 0.25]], "relaxed_in": "r²SCAN", "before_relaxation": {"source": "a calculated one from the Open Quantum Materials Database", "space_group": "Cmcm", "cell": {"a": 5.343, "b": 9.048, "c": 4.195}, "sites": [["W", "4c", 0, 0.1613, 0.25], ["Co", "8g", 0.2482, 0.9202, 0.25], ["Ir", "4c", 0, 0.6609, 0.25]]}}, "notes_on_the_results": {"notes": ["The relaxed crystal is itself among the listed phases, one from OQMD."]}, "run_times": {"relaxation_and_ground_state": ["The learned potential PET-OMat, first guess at the structure, which DFT may not use (8 atoms): 8 s on 4 vCPUs (AMD EPYC).", "r²SCAN single point, 8 runs (8 atoms): from 10 s (90 k-points, spin-polarised) to 46 s (336 k-points, spin-polarised, light settings) on 4 vCPUs (AMD EPYC), summing to 2.8 min.", "r²SCAN single point, 11 runs (spin-polarised): from 8 s to 19 s (both of those: 16 atoms, 168 k-points, light settings) on 16 vCPUs (AMD EPYC), summing to 2.5 min.", "r²SCAN relaxation, 5 runs (spin-polarised): from 15 s (8 atoms, 360 k-points, 6 steps) to 24 s (16 atoms, 180 k-points, 6 steps) on 16 vCPUs (AMD EPYC), summing to 91 s.", "r²SCAN single point (8 atoms, 336 k-points, spin-polarised, light settings): 4.6 min on 4 vCPUs (AMD EPYC).", "r²SCAN single point with band energies (16 atoms, 432 k-points, bands at 210 k-points, spin-polarised): 47 s on 16 vCPUs (AMD EPYC).", "r²SCAN single point with density of states (16 atoms, 108 k-points, 864-point k-mesh for the density of states, spin-polarised): 20 s on 16 vCPUs (AMD EPYC).", "r²SCAN+SOC single point with density of states (16 atoms, 108 k-points, 864-point k-mesh for the density of states): 81 s on 16 vCPUs (AMD EPYC).", "Together these used 2.2 vCPU-hours."]}}